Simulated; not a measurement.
{"material": "A free film of polar orthorhombic (Pca2₁) ZrO2 with (011) faces, 8 layers of cations thick, at its crystal's own lattice, with 1 × (O replaced by 2 Cl) on each face of the cell", "series": ["A free film of polar orthorhombic (Pca2₁) ZrO2 with (011) faces, 8 layers of cations thick, at its crystal's own lattice, with both faces ended alike. What changes is the ending.", "A free film of a compound in the phase polar orthorhombic (Pca2₁) with (011) faces, 8 layers of cations thick, at its crystal's own lattice, with 1 × (O replaced by 2 Cl) on each face of the cell. What changes is the compound.", "A free film of ZrO2 with faces that come from the fluorite cube's {110}, 8 layers of cations thick, at its crystal's own lattice, with 1 × (O replaced by 2 Cl) on each face of the cell. What changes is the phase and its face."], "method": "Plane-wave PAW DFT in VASP 6.6.1, with static nuclei and a 600 eV cutoff, on a neutral periodic film of Zr16O30Cl4 with 14 Å of vacuum and a dipole correction. It was cut from the crystal's r²SCAN+rVV10 structure (indexed on a cell of 5.273, 5.062 and 5.085 Å at 90.0°, 90.0° and 90.0°), with a face of 5.273 × 7.175 Å at 90.0°. Energies are on a 2×1 k-mesh that is shifted off Γ. Levels are on a 2×2 one with Γ, which can miss a band's edge, and so are HSE06's energies, as differences from r²SCAN+rVV10's. One-shot HSE06 is HSE06's energy and levels on r²SCAN+rVV10's orbitals, without self-consistency. There is no vibrational energy, substrate or electrode. The learned potential PET-MAD, with an electrostatic term of ours, relaxed 894 arrangements of a face on 1 cut of the crystal, with the inside held, and then 72 whole films. It also relaxed 1 start made from the forms that like films take at another thickness or strain, in a smaller cell or in a like compound. With steps from PET-MAD, r²SCAN+rVV10 relaxed 6 structures, and this is the lowest. The others ended +0.00, +0.32, +0.32, +0.32 and +0.45 eV from it. One that only DFT keeps may have little or no barrier against leaving its phase. No larger cell was searched, and no other phase unless this film or a like one fell into it. Every atom was free, with no symmetry. The other functionals' values are single points on that structure and on its crystal's. By our own marks, a film keeps its phase if at most a twentieth of its middle layers' bonds break, as few are new, and as vectors they lie within 0.35 Å of the crystal's on average. A bond that moves by over 1.2 Å counts as broken.", "known_errors": ["We have no measured energy for this sort of ending.", "The crystals' ionisation energies in HSE06, one-shot or self-consistent, against 9 from photoemission on oxides and GaN: 7% off on average (our mark is 10%), and 3 are too large in size; the changes between them are 71% off (mark 50%), and 24 of 27 go the right way. This missed our marks.", "A search with twice the effort, from another seed, found a lower form, by over 0.02 J/m², in 3 of 34 films with an ending or moved ions that keep their phase. The largest gain was 0.09 J/m², or 8% of their mean surface energy.", "The records give the forms so found, but a film with no such start may have missed as much.", "In PBEsol, Quantum ESPRESSO's energies for each area differ from VASP's by 1.1% on average, in 82 of our bare films.", "On average over the 319 of our bare ZrO2 films that had both, one-shot HSE06 differs from self-consistent HSE06 by 0.2% in the energy for each area, +0.05 eV (+0.6%) in the ionisation energy and +0.12 eV (+2.4%) in the gap."], "doubts": ["Some of these results are doubtful; see the notes after them."], "thickness_at_the_crystal's_density_nm": 1.43, "r²SCAN+rVV10_phase": "Of the 81 bonds that its middle has as cut, it has broken 2, and it has made 5 new. As vectors they lie 0.49 Å from the crystal's. The coordination there is 6.4. So it has left its phase, as it was cut. Of the compound's crystals that we calculated, each turned and strained to fit, the nearest to its middle is tetragonal (P4₂/nmc), with the atoms a root-mean-square 0.18 Å off, and the next is cubic P-43m (the rhombohedral R3m phase before any strain), at 0.23 Å. That is no close fit.", "energies": {"about": "The film's energy over that of its crystal and the gases, for the area of its two faces, so it's their mean. The cell takes up 4 HCl and gives off 2 H2O, as free molecules at 0 K.", "excess_energy_J_per_m2": {"r²SCAN+rVV10": 0.752, "r²SCAN": 0.607, "PBEsol": 0.56, "LDA": 0.663, "one-shot HSE06": 0.542, "spread_as_percent_of_the_main_value": 28}, "the_compound's_usual_phase": "monoclinic (P2₁/c)", "the_film's_energy_over_that_phase's_crystal_and_the_gases_meV_per_cation": {"r²SCAN+rVV10": 256.8, "r²SCAN": 229.2, "PBEsol": 217.6, "LDA": 235.7, "one-shot HSE06": 222.3}, "its_own_crystal's_part_of_that_meV_per_cation": {"r²SCAN+rVV10": 34.8, "r²SCAN": 50.0, "PBEsol": 52.3, "LDA": 40.1, "one-shot HSE06": 62.4}, "coverage": "2.64 × (O replaced by 2 Cl) per nm²", "energy_of_the_change_from_the_bare_film_eV": {"for": "each (O replaced by 2 Cl)", "r²SCAN+rVV10": -2.798, "r²SCAN": -2.557, "PBEsol": -2.392, "LDA": -2.69, "one-shot HSE06": -2.422, "methods_agree_on_the_sign": "yes"}}, "r²SCAN+rVV10_stress": {"about": "The film's stress beyond its crystal's, as the mean of its two faces. It's positive where a face would shrink, and x is along the cell's first axis.", "excess_stress_N_per_m": {"xx": 1.14, "yy": 1.4, "xy": -0.19}}, "r²SCAN+rVV10_polarisation": {"the_crystal's_bound_charge_by_formal_charges": "0.91 e on each face of the cell (39 μC/cm²), positive on the bottom"}, "levels_eV": {"the_top's_vacuum_over_the_bottom's": {"r²SCAN+rVV10": 0.0, "r²SCAN": 0.0, "PBEsol": 0.0, "LDA": 0.0}, "about_the_edges": "Against the vacuum beside each face. The film's own edges are its last filled and first empty levels, wherever in the film they lie.", "the_film's_own_edges": {"r²SCAN+rVV10": {"top": {"ionisation_energy": 8.26, "electron_affinity": 4.27}, "bottom": {"ionisation_energy": 8.27, "electron_affinity": 4.27}, "gap": 3.99}, "one-shot HSE06": {"top": {"ionisation_energy": 8.92, "electron_affinity": 3.78}, "bottom": {"ionisation_energy": 8.92, "electron_affinity": 3.79}, "gap": 5.14}}}, "r²SCAN+rVV10_structure": {"about": "Coordinations are Hoppe's effective ones, with their weighted bond lengths. An anion's charge is Bader's, with its hydrogens'. A face's anions are those down to 1.2 Å under its outer layer of cations.", "space_group_within_0.05_A": "P-1", "its_cut_leaves_two_like_faces": false, "the_crystal": {"coordination": 6.8, "bond_A": 2.148, "bader_charge_e": 2.68, "anions": ["4 O on 3 cations at 2.12 Å, -1.33 e", "4 O on 4 cations at 2.19 Å, -1.35 e"]}, "layers_of_cations_from_the_top": {"coordination": [5.8, 6.8, 6.4, 6.4, 6.4, 6.4, 6.8, 5.8], "bond_A": [2.165, 2.18, 2.151, 2.15, 2.15, 2.151, 2.179, 2.165], "bader_charge_e": [2.6, 2.67, 2.68, 2.69, 2.69, 2.68, 2.67, 2.6]}, "spacings_between_them_A": [1.526, 1.966, 1.716, 1.872, 1.716, 1.967, 1.526], "their_changes_from_the_crystal's_percent": [-14.9, 9.6, -4.4, 4.3, -4.4, 9.7, -14.9], "each_face's_anions_and_any_foreign_ones_inside": {"top": ["1 Cl on 1 cation at 2.38 Å, -0.64 e", "1 Cl on 2 cations at 2.72 Å, -0.71 e", "3 O on 3 cations at 2.09 Å, -1.29 e"], "bottom": ["1 Cl on 1 cation at 2.38 Å, -0.64 e", "1 Cl on 2 cations at 2.72 Å, -0.71 e", "3 O on 3 cations at 2.09 Å, -1.29 e"]}, "cell_A": [[5.273, 0.0, 0.0], [0.0, 7.175, 0.0], [0.0, 0.0, 31.2]], "fractional_positions": {"Cl": "0.3771 0.2322 0.7763; 0.7961 0.5282 0.7254; 0.7029 0.6590 0.2746; 0.1222 0.9555 0.2237", "O": "0.1936 0.9538 0.7041; 0.6712 0.9642 0.7012; 0.2868 0.4643 0.6905; 0.6871 0.2427 0.6488; 0.1763 0.1940 0.6433; 0.6713 0.7079 0.6430; 0.1665 0.7330 0.6402; 0.2856 0.4622 0.5904; 0.8042 0.9811 0.5892; 0.7894 0.4634 0.5852; 0.3188 0.9703 0.5787; 0.1899 0.7099 0.5305; 0.6967 0.7225 0.5291; 0.6912 0.2161 0.5284; 0.1945 0.2251 0.5274; 0.3039 0.9621 0.4726; 0.8072 0.9711 0.4717; 0.8018 0.4645 0.4710; 0.3085 0.4772 0.4695; 0.1798 0.2168 0.4213; 0.7090 0.7237 0.4149; 0.6944 0.2061 0.4108; 0.2129 0.7250 0.4096; 0.3321 0.4542 0.3598; 0.8274 0.4795 0.3570; 0.3226 0.9931 0.3567; 0.8118 0.9443 0.3513; 0.2121 0.7228 0.3095; 0.8275 0.2229 0.2989; 0.3050 0.2334 0.2960", "Zr": "0.4199 0.1917 0.7009; 0.4257 0.7285 0.6930; 0.9276 0.9675 0.6531; 0.9951 0.4590 0.6430; 0.5022 0.2170 0.5862; 0.4812 0.7159 0.5838; 0.0011 0.9715 0.5312; 0.9897 0.4641 0.5289; 0.5085 0.7230 0.4712; 0.4975 0.2157 0.4688; 0.0174 0.4712 0.4163; 0.9963 0.9700 0.4138; 0.5037 0.7281 0.3570; 0.5710 0.2198 0.3470; 0.0728 0.4587 0.3071; 0.0790 0.9954 0.2991"}}, "notes_on_the_results": {"doubts": ["This film has left the phase that it was cut from, so its values are those of what it became, and its energy for each area isn't that phase's surface energy. ", "The bare film that its change counts from is only metastable, 0.37 J/m² over one that has left the phase, in r²SCAN+rVV10."]}, "run_times": ["a crystal's r²SCAN+rVV10 relaxation in VASP, with steps from PET-MAD, 10 runs (12 to 24 atoms): 274 to 1,537 s each on 16 vCPUs (AMD EPYC, Intel Xeon).", "a search of the faces with the learned potential PET-MAD, 5 runs (48 to 50 atoms): 338 to 657 s each on 16 vCPUs (AMD EPYC).", "a film's r²SCAN+rVV10 relaxation in VASP, with steps from PET-MAD, 15 runs (48 to 50 atoms): 312 to 2,291 s each on 16 vCPUs (AMD EPYC, Intel Xeon).", "relaxations with the learned potential PET-MAD, 3 runs (48 to 50 atoms): 53 to 106 s each on 8 vCPUs (AMD EPYC, Intel Xeon).", "a film's single points in VASP, in r²SCAN+rVV10, r²SCAN, PBEsol and the LDA, with Bader's charges by critic2, 2 runs (48 to 50 atoms): 622 to 807 s each on 16 vCPUs (AMD EPYC, Intel Xeon).", "a film's one-shot HSE06 single point in VASP, after one in r²SCAN+rVV10, 2 runs (48 to 50 atoms): 748 to 938 s each on 16 vCPUs (AMD EPYC).", "a crystal's single points in VASP, in r²SCAN+rVV10, r²SCAN, PBEsol and the LDA, with Bader's charges by critic2 (12 atoms): 174 s on 8 vCPUs (AMD EPYC).", "a crystal's one-shot HSE06 single point in VASP, after one in r²SCAN+rVV10, 3 runs (12 atoms): 171 to 197 s each on 8 vCPUs (AMD EPYC).", "a crystal's single points in VASP, in r²SCAN+rVV10, r²SCAN, PBEsol and the LDA, with Bader's charges by critic2, 2 runs (12 atoms): 179 to 240 s each on 16 vCPUs (AMD EPYC).", "a film's HSE06 single point in VASP, after one in r²SCAN+rVV10 (48 atoms): 6,086 s on 32 vCPUs (AMD EPYC).", "a crystal's HSE06 single point in VASP, after one in r²SCAN+rVV10 (12 atoms): 850 s on 32 vCPUs (AMD EPYC).", "a crystal's r²SCAN+rVV10 relaxation in VASP, with steps from PET-MAD, 2 runs (12 atoms): 330 to 446 s each on 8 vCPUs (Intel Xeon).", "a molecule's r²SCAN+rVV10 relaxation in VASP, and its single points in the other functionals, 2 runs (2 to 3 atoms): 239 to 457 s each on 16 vCPUs (AMD EPYC)."]}